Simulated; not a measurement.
{"material": "amorphous Si₅₂B₂₈Ge₁₂Sr₈ oxide", "family": "silicate glasses and oxynitrides", "design": {"base": "Si", "second": "B", "second_percent": 28, "third": "Sr", "third_percent": 8, "fourth": "Ge", "fourth_percent": 12, "nitrogen": 0}, "nominal_atomic_percent": {"B": 10.07, "Ge": 4.32, "O": 64.03, "Si": 18.71, "Sr": 2.88}, "method": "One cell of this glass, which learned potentials quenched from the melt and DFT then relaxed. One cell's values scatter about the glass's. Springs kept the hot anions from pairing. So fast a quench leaves more disorder than a real glass has, and the composition may really crystallise or unmix. VASP then calculated the cells in r²SCAN+rVV10 at one k-point, without spin. A cell counts as relaxed if no force is over 0.15 eV/Å. A learned potential proposes how the ions follow a strain or a field, and directions in which it slides are pinned. That can leave one cell's modulus a fifth too high. The moduli are Voigt's averages, an upper bound. Neighbours are counted within 1.32 times the cation's usual distance to its three nearest anions, and their means are over the cations. The mean bond length averages each kind of bond's median. The formation energy is from the elements' crystals and molecules, whose runs had their own cutoff and k-meshes, with no correction. The electrons' responses are plain r²SCAN's. The spectrum is of independent electrons on a finer mesh, with the empty bands raised by HSE06's shift. Tauc's line is fitted where α is 30,000 to 200,000 per cm, and no gap is given where it ends well below the cells' lowest transitions. The index is at 633 nm, from ε∞ in a finite field, with that spectrum's dispersion.", "check_against_measurements": {"summary": "Against measurements on dense films and bulk glasses of oxides and oxynitrides, this method's mean error, and its root-mean-square error in a change, were: density 1% low and 5% (45 cases); Young's modulus 18% low and 21% (29 cases); index 1% high and 3% (34 cases); dielectric constant κ 3% low and 37% (76 cases); Tauc gap 13% low and 23% (31 cases, and 1 with no value). Over amorphous materials of all sorts, they were 1% high and 2% for 50 bond lengths, and 1% high and 13% for 53 coordination numbers. No formation energy or thermal conductivity was compared.", "properties": {"density": {"bar": "met", "least_change_taken_as_resolved": "12%"}, "Young's modulus": {"bar": "missed, with an error in a change of 21% (23% among films), against a bar of 11% and 64% for predicting no change", "least_change_taken_as_resolved": "26%"}, "refractive index": {"bar": "missed, with an error in a change of 4.1% among films, against a bar of 3.5% and 19% for predicting no change", "least_change_taken_as_resolved": "7%"}, "dielectric constant κ": {"bar": "missed, with an error in a change of 37% (45% among films), against a bar of 15% and 90% for predicting no change", "least_change_taken_as_resolved": "45%"}, "Tauc gap": {"bar": "missed, with an error in a change of 23%, against a bar of 9% and 39% for predicting no change", "least_change_taken_as_resolved": "26%"}, "mean bond length": {"bar": "missed, with an error in a change of 2.7% among films, against a bar of 2% and 22% for predicting no change", "least_change_taken_as_resolved": "4%"}, "mean coordination number": {"bar": "missed, with an error in a change of 13% (15% among films), against a bar of 10% and 69% for predicting no change", "least_change_taken_as_resolved": "17%"}}}, "atoms_in_the_cell": {"B": 10, "Ge": 4, "O": 64, "Si": 19, "Sr": 3}, "density_g_per_cm3": 2.646, "youngs_modulus_gpa": 53.093, "mean_coordination": 3.972, "mean_bond_length_angstrom": 1.712, "formation_energy_ev_per_atom": -2.746, "static_dielectric_constant": 5.085, "refractive_index": 1.527, "tauc_gap_ev": 6.252, "bulk_modulus_gpa": 30.367, "shear_modulus_gpa": 21.965, "electronic_dielectric_constant": 2.302, "hse06_gap_between_levels_at_gamma_ev": 5.282, "failures": [], "structure_from_the_learned_potential": {"cubic_cell_side_angstrom": 11.171, "positions_angstrom": {"B": [[6.261, 7.59, 0.963], [2.332, 3.377, 7.467], [1.176, 6.029, 4.538], [5.052, 5.455, 0.283], [0.625, 4.001, 0.711], [7.902, 10.945, 6.597], [6.947, 3.036, 7.078], [8.112, 2.708, 9.254], [4.602, 3.828, 6.817], [3.259, 10.139, 8.696]], "Ge": [[8.708, 6.802, 1.139], [9.08, 1.58, 4.817], [6.69, 3.422, 4.752], [2.51, 1.653, 9.549]], "O": [[6.603, 11.073, 6.711], [7.479, 7.676, 0.267], [7.539, 2.044, 4.129], [10.843, 9.348, 5.733], [5.793, 8.8, 1.42], [0.757, 9.474, 0.542], [1.447, 1.02, 10.753], [2.486, 6.308, 4.16], [9.58, 7.498, 7.358], [5.639, 6.417, 1.191], [8.901, 5.237, 0.426], [4.897, 4.29, 8.135], [5.585, 4.108, 0.323], [8.004, 6.743, 2.731], [10.223, 2.878, 5.087], [4.647, 4.943, 5.867], [10.217, 5.902, 9.371], [1.987, 5.266, 9.767], [5.173, 6.075, 10.096], [0.863, 6.868, 7.86], [2.228, 8.82, 5.019], [3.444, 2.942, 6.797], [5.977, 1.493, 11.104], [3.169, 0.38, 8.554], [6.881, 6.31, 5.112], [1.036, 5.284, 0.997], [8.864, 0.734, 6.309], [5.711, 2.798, 6.366], [10.372, 5.018, 6.816], [3.678, 1.659, 4.135], [3.734, 2.628, 10.285], [2.198, 7.445, 11.143], [0.433, 8.981, 3.106], [5.87, 4.222, 3.562], [7.743, 3.762, 6.233], [4.563, 7.51, 5.297], [10.325, 7.461, 1.259], [3.425, 9.634, 0.629], [4.212, 9.582, 7.987], [4.535, 10.813, 2.635], [10.732, 1.03, 1.355], [1.267, 3.002, 1.387], [9.612, 0.471, 3.602], [3.612, 5.312, 0.742], [8.744, 3.908, 9.258], [3.703, 8.298, 2.916], [8.071, 0.755, 1.328], [2.293, 9.527, 9.488], [2.128, 0.68, 2.151], [3.49, 6.588, 8.124], [1.647, 2.619, 8.367], [7.275, 10.522, 10.261], [8.844, 7.96, 4.875], [4.204, 2.204, 1.664], [9.584, 9.874, 1.709], [8.389, 1.783, 10.172], [0.333, 7.044, 4.847], [5.902, 6.649, 7.503], [10.868, 3.731, 10.921], [1.937, 4.656, 7.233], [8.44, 9.667, 6.906], [0.703, 4.759, 4.597], [9.232, 5.285, 4.469], [7.15, 2.502, 8.275]], "Si": [[2.261, 5.86, 0.083], [7.409, 0.727, 10.984], [4.886, 5.853, 8.562], [5.5, 6.344, 5.927], [4.92, 2.645, 0.241], [2.065, 5.883, 8.277], [9.691, 4.682, 10.306], [3.652, 1.022, 2.685], [9.447, 0.289, 1.992], [9.451, 8.634, 6.213], [8.251, 6.568, 4.296], [4.378, 9.38, 1.902], [10.874, 8.934, 1.646], [10.372, 4.472, 5.286], [10.516, 6.278, 7.829], [0.645, 8.642, 4.657], [3.287, 7.764, 4.359], [1.096, 1.382, 1.122], [2.152, 9.042, 11.008]], "Sr": [[3.555, 4.123, 3.19], [4.358, 0.519, 6.268], [6.496, 9.184, 8.605]]}}, "structure_relaxed_by_dft": {"cubic_cell_side_angstrom": 11.167, "positions_angstrom": {"B": [[6.268, 7.59, 0.956], [2.326, 3.378, 7.476], [1.18, 6.026, 4.541], [5.066, 5.451, 0.293], [0.63, 4.001, 0.724], [7.877, 10.956, 6.585], [6.95, 3.033, 7.069], [8.115, 2.691, 9.245], [4.603, 3.819, 6.821], [3.262, 10.126, 8.693]], "Ge": [[8.708, 6.786, 1.138], [9.06, 1.592, 4.806], [6.662, 3.433, 4.734], [2.51, 1.649, 9.547]], "O": [[6.576, 11.079, 6.711], [7.49, 7.67, 0.26], [7.524, 2.061, 4.107], [10.845, 9.356, 5.732], [5.789, 8.804, 1.399], [0.746, 9.465, 0.539], [1.458, 1.017, 10.764], [2.488, 6.308, 4.149], [9.574, 7.509, 7.355], [5.653, 6.414, 1.199], [8.891, 5.217, 0.428], [4.91, 4.29, 8.135], [5.592, 4.097, 0.322], [8.0, 6.74, 2.727], [10.214, 2.877, 5.097], [4.649, 4.939, 5.864], [10.201, 5.91, 9.373], [1.989, 5.274, 9.774], [5.183, 6.075, 10.1], [0.865, 6.878, 7.866], [2.239, 8.822, 5.01], [3.442, 2.937, 6.811], [5.965, 1.478, 11.09], [3.179, 0.379, 8.558], [6.884, 6.31, 5.109], [1.057, 5.277, 1.02], [8.835, 0.758, 6.303], [5.707, 2.795, 6.354], [10.374, 5.025, 6.819], [3.687, 1.687, 4.132], [3.735, 2.638, 10.267], [2.219, 7.448, 11.166], [0.436, 8.963, 3.101], [5.85, 4.247, 3.54], [7.731, 3.773, 6.221], [4.568, 7.507, 5.284], [10.326, 7.441, 1.255], [3.414, 9.659, 0.632], [4.217, 9.566, 7.984], [4.534, 10.811, 2.649], [10.725, 1.004, 1.359], [1.254, 2.99, 1.408], [9.592, 0.466, 3.603], [3.622, 5.307, 0.75], [8.754, 3.89, 9.252], [3.706, 8.294, 2.899], [8.058, 0.743, 1.324], [2.29, 9.522, 9.488], [2.125, 0.673, 2.172], [3.495, 6.59, 8.129], [1.635, 2.625, 8.38], [7.264, 10.502, 10.247], [8.853, 7.958, 4.865], [4.19, 2.196, 1.65], [9.568, 9.853, 1.719], [8.382, 1.768, 10.171], [0.345, 7.044, 4.866], [5.907, 6.647, 7.498], [10.879, 3.743, 10.916], [1.941, 4.662, 7.237], [8.421, 9.674, 6.874], [0.704, 4.755, 4.596], [9.235, 5.284, 4.462], [7.16, 2.486, 8.26]], "Si": [[2.27, 5.862, 0.096], [7.399, 0.712, 10.974], [4.894, 5.855, 8.565], [5.503, 6.34, 5.921], [4.919, 2.639, 0.233], [2.066, 5.89, 8.282], [9.689, 4.678, 10.299], [3.654, 1.026, 2.689], [9.43, 0.273, 1.993], [9.447, 8.641, 6.206], [8.253, 6.566, 4.292], [4.379, 9.386, 1.894], [10.864, 8.919, 1.645], [10.368, 4.472, 5.292], [10.511, 6.29, 7.832], [0.649, 8.642, 4.658], [3.293, 7.761, 4.344], [1.092, 1.37, 1.137], [2.148, 9.043, 11.008]], "Sr": [[3.525, 4.117, 3.186], [4.34, 0.529, 6.27], [6.509, 9.167, 8.571]]}}, "run_times": ["melt and quench on the learned potential PET-MAD-S 1.6 (with VASP's single points, to correct its pressure), 6 runs (98 to 100 atoms): 5,248 to 8,824 s each on 4 vCPUs (AMD EPYC, Intel Xeon).", "r²SCAN+rVV10 relaxation in VASP, 6 runs (98 to 100 atoms): 411 to 1,525 s each on 16 vCPUs (AMD EPYC, Intel Xeon).", "r²SCAN response to a field in VASP, 4 runs (100 atoms): 1,195 to 1,923 s each on 16 vCPUs (AMD EPYC).", "r²SCAN response to a field in VASP (again, by damped steps, as the Born charges had missed their sum rule), 2 runs (100 atoms): 1,180 to 2,318 s each on 16 vCPUs (AMD EPYC, Intel Xeon).", "r²SCAN+rVV10 force constants in VASP, 4 runs (100 atoms): 841 to 1,631 s each on 16 vCPUs (AMD EPYC).", "r²SCAN+rVV10 elastic constants in VASP, 6 runs (98 to 100 atoms): 1,413 to 2,130 s each on 16 vCPUs (AMD EPYC).", "HSE06 levels in VASP, 4 runs (100 atoms): 159 to 213 s each on 16 vCPUs (AMD EPYC, Intel Xeon).", "r²SCAN optical spectrum in VASP, 4 runs (100 atoms): 497 to 882 s each on 16 vCPUs (AMD EPYC)."]}